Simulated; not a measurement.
{"formula": "CaPtAu3", "space_group": "Cmcm", "property": "optical response and colour of a metal", "method": {"name": "r²SCAN", "program": "dft", "known_error": "In our tests on 21 metals, its reflectance near 633 nm missed the measured one by 4 percentage points in the median, but by 19 to 28 in copper, TiN and AuAl₂, and in an earlier test by 38 in VN."}, "notes": ["The spectrum is that of independent particles, without local fields or spin–orbit coupling. The free electrons' damping isn't calculated, but taken as 0.1 eV. The transitions between bands are smeared by 0.1 eV, and their lifetimes, which would smooth peaks and dips, are left out.", "A reflectance is a flat surface's at normal incidence, and the colour is that of its mirror reflection in daylight. They and ε are means over polarisations. The film is free-standing and has that mean ε, and the sunlight is AM1.5G. The sphere is far smaller than the wavelength, and a value for a range is a mean over photon energy.", "r²SCAN puts the filled d bands of Au too high, so any transitions from them begin too low, in a true metal by some tenths of an eV.", "The lowest plasmon is taken as the first energy at which ε₁ rises through zero with an ε₂ under 2, or under 5 if that zero is sharp."], "structure": {"cell": {"a": 5.518, "b": 13.428, "c": 5.45}, "sites": [["Ca", "4c", 0, 0.4088, 0.25], ["Pt", "4a", 0, 0, 0], ["Au", "4c", 0, 0.8193, 0.25], ["Au", "8g", 0.2458, 0.6441, 0.25]], "relaxed_in": "r²SCAN", "starting_structure": "a calculated one from the Alexandria database"}, "values": {"unscreened_plasma_energy_of_free_electrons_eV": 3.98, "least_unscreened_plasma_energy_over_polarisations_eV": 3.5, "polarisation_of_plasmon_and_onset": "along b", "lowest_plasmon_eV": null, "interband_onset_eV": null, "reflectance_percent": {"450 nm": 51, "550 nm": 53, "633 nm": 54, "650 nm": 55}, "permittivity_at_633_nm": {"ε1": -1.8, "ε2": 18}, "interband_ε2": {"0.5 eV": 43, "0.75 eV": 29, "1 eV": 23, "1.25 eV": 19, "1.5 eV": 23, "2 eV": 17, "3 eV": 10, "5 eV": 5.4}, "plasmonic_quality_−ε1/ε2_at_633_nm": 0.1, "colour_CIELAB": {"L*": 78, "a*": 0, "b*": 3, "C*": 3}, "sunlight_absorbed_by_an_opaque_piece_percent": 44, "daylight_through_a_10_nm_film_percent": 27, "width_of_hyperbolic_range_eV": 0.0, "absorption_of_a_small_sphere_in_water_um2_per_um3": {"400 to 700 nm": 19, "700 to 1350 nm": 6.1}, "mean_interband_ε2_from_800_to_2500_nm": 26}, "ground_state": {"method": "r²SCAN", "program": "dft", "energy_above_hull_meV_per_atom": 57, "magnetic_order": "none"}, "notes_on_the_results": {"notes": ["The free electrons' plasma energy is 3.98 eV (4.1 along a, 4.3 along b and 3.5 along c). The plasmon is given for light polarised along b, where the crystal conducts best. That polarisation's ε₁ first rises through zero at 1.28 eV, but with an ε₂ of 24 that is too damped to count as a plasmon. That polarisation has no plasmon up to 24 eV.", "Up to 8 eV, the mean ε₂ of the transitions between bands has a local peak of 24 at 1.6 eV. For light polarised along b, the ε₂ of the transitions between bands is already over 1 at 0.3 eV, the lowest energy that is looked at, so no onset is given.", "At 633 nm, by axis, ε is 2.9 + 18i along a, −9.5 + 20i along b and 1.1 + 16i along c. Depending on the polarisation, it reflects 49% along a, 64% along b and 49% along c, a contrast of 16 points by the unrounded values.", "The absorption of a small sphere of it in water has no strong, clear peak between 0.5 and 5 eV, but rises to 85 μm² per μm³ by 5 eV. The sphere's plasmon needs ε₁ near −3.5 and a small ε₂.", "From 3.27 eV to 4.45 eV, ε₁ is negative for one polarisation and positive for another, and that is the widest of several such stretches. But to count as hyperbolic it has to be larger in size than ε₂ in both, and no such range is 0.05 eV wide. Within that stretch it comes nearest at 3.72 eV, where ε is 0.73 + 9.0i along a, −2.4 + 6.7i along b and −0.35 + 9.1i along c."]}, "run_times": {"this_property": ["r²SCAN single point with independent-particle optics (10 atoms, 288 k-points, 165 bands, k·p interpolation between the k-points): 2.2 min on 4 vCPUs (AMD EPYC)."]}}